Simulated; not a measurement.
{"formula": "Ca2Mg(PO4)2·2H2O", "space_group": "P-1", "property": "elastic stiffness", "method": {"name": "r²SCAN, from the stresses under strains of about 1% with the atoms relaxed, at 0 K", "program": "dft", "known_error": "In our tests of r²SCAN on semiconductors and insulators without moments, the bulk modulus was typically 6% from the measured one (167 crystals), and the shear modulus 4%, mostly too high (57)."}, "notes": ["The constants are the independent ones, in Voigt's notation, with x along a and y in the plane of a and b.", "The first three moduli are a polycrystal's, as Hill's means of Reuss's and Voigt's bounds, and they give the sound speeds and the Debye temperature. The hydrostatic bulk modulus is a single crystal's, in the limit of zero pressure. The minimum conductivity is Cahill's estimate of what vibrations alone would carry in the same solid fully disordered, at high temperature, and isn't the crystal's.", "An elastically stable crystal can still have unstable vibrations.", "The remaining notes are on the crystal's structure and ground state.", "The gap in r²SCAN is typically 20 to 30% too narrow, by our tests."], "values": {"bulk_modulus_GPa": 88.2, "shear_modulus_GPa": 52.2, "young_modulus_GPa": 131, "poisson_ratio": 0.25, "elastically_stable": true, "elastic_constants_GPa": {"C11": 172, "C12": 53.2, "C13": 38.1, "C22": 176, "C23": 58.1, "C33": 153, "C44": 51.1, "C55": 45.7, "C66": 53.2, "C14": 1.9, "C15": 0.6, "C16": -12.6, "C24": 5.1, "C25": 0.9, "C26": 16.1, "C34": 8.2, "C35": -6.5, "C36": -0.6, "C45": 1.3, "C46": -0.7, "C56": 3.8}, "density_g_per_cm3": 2.97, "hydrostatic_bulk_modulus_GPa": 87.5, "bulk_modulus_bounds_GPa": [87.5, 88.9], "shear_modulus_bounds_GPa": [50.9, 53.5], "universal_anisotropy_index": 0.27, "bulk_over_shear_modulus": 1.69, "young_moduli_along_x_y_z_GPa": [147, 138, 129], "linear_compressibilities_along_x_y_z_per_TPa": [3.88, 3.04, 4.51], "longitudinal_sound_speed_km_per_s": 7.29, "transverse_sound_speed_km_per_s": 4.19, "mean_sound_speed_km_per_s": 4.65, "debye_temperature_K": 649, "minimum_lattice_thermal_conductivity_W_per_m_K": 1.9}, "measured": ["Measured: density 2.955 g/cm³ (collinsite, single crystal, calculated from X-ray cell)."], "structure": {"cell": {"a": 5.438, "b": 5.718, "c": 6.779, "alpha": 107.44, "beta": 97.22, "gamma": 108.65}, "sites": [["Ca", "2i", 0.3479, 0.6987, 0.2391], ["Mg", "1a", 0, 0, 0], ["H", "2i", 0.0803, 0.1698, 0.6831], ["H", "2i", 0.1457, 0.1231, 0.3974], ["P", "2i", 0.3359, 0.6658, 0.7559], ["O", "2i", 0.0686, 0.9497, 0.2779], ["O", "2i", 0.1063, 0.666, 0.8719], ["O", "2i", 0.2799, 0.3769, 0.6144], ["O", "2i", 0.3655, 0.8425, 0.6244], ["O", "2i", 0.4038, 0.2543, 0.0713]], "relaxed_in": "r²SCAN", "starting_structure": "a measured one from the Crystallography Open Database"}, "ground_state": {"method": "r²SCAN", "program": "dft", "energy_above_hull_meV_per_atom": 0, "magnetic_order": "none"}, "run_times": {"this_property": ["r²SCAN relaxation in a fixed cell for the elastic constants, 6 runs (19 atoms, 120 k-points): from 10 s (5 steps) to 24 s (6 steps) on 16 vCPUs, summing to 1.9 min.", "r²SCAN relaxation in a fixed cell for the elastic constants, 2 runs (19 atoms, 120 k-points): 4 s (6 steps) and 4 s (5 steps) on one H100 GPU.", "r²SCAN relaxation in a fixed cell for the elastic constants, 5 runs (19 atoms, 120 k-points): from 20 s (1 step) to 99 s (6 steps) on 4 vCPUs, summing to 4.5 min.", "Together these used 48 vCPU-minutes and 7 s of an H100."]}}